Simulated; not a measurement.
{"formula": "La4P2TeS", "space_group": "P2/m", "property": "orbital make-up of the electronic states", "method": {"name": "r²SCAN+rVV10, with Löwdin's projections of the states", "program": "our DFT code", "known_error": "In our tests on 61 crystals, our DFT code and VASP agreed within 0.05 eV on a centre and 1 point on a share nine times in ten, but another choice of orbitals often changes a share by 10 to 60% of itself, and typically moves a centre by 0.1 eV, or by 0.3 for an early metal's d and 0.7 for a metal's p."}, "notes": ["Our DFT code projects the states on free atoms' orbitals, made orthogonal by Löwdin's method, and our own script averages over energy, so counts and shares are approximate.", "A shell's centre is the mean energy of the middle 80% of its filled states, over all its element's atoms, and its marks are the means around their 10% and 90% points. Its count includes its share of the bonds, so a formally empty shell has one too.", "Energies are from the Fermi level, and states are counted down to −12 eV, or −17 for La 5d, P 3p, Te 5s, Te 5p and S 3p. A shell may have gaps between its marks, so its centre is a mean and needn't be a level. Weight in a distant band can pull a mark far out, and the centre too.", "Densities of states are of both spins, and are converged to about 5%, except beside narrow peaks and in dips. Those at the Fermi level are averaged over about 0.1 eV, so beside a steep edge they take in its tail.", "The rest of the states lies in shells that aren't named, such as most elements' outer s, or in no orbital, as between the atoms. Most metals' empty p shells aren't projected on, so their neighbours' counts and shares take in part of that weight.", "The d shell of La is wide enough to take in part of the neighbours' states, so its weight in the filled states and at the Fermi level can be too high.", "The f shell of La is empty in the free atom, so its count is mixed in from other states, and its weight in the filled states and at the Fermi level depends much on the projection.", "These states are calculated without spin–orbit coupling, which would split Te 5p."], "structure": {"cell": {"a": 7.46, "b": 4.296, "c": 7.547, "beta": 109.13}, "sites": [["La", "2m", 0.2682, 0, 0.7731], ["La", "2n", 0.2548, 0.5, 0.2343], ["P", "1a", 0, 0, 0], ["P", "1e", 0.5, 0.5, 0], ["Te", "1f", 0, 0.5, 0.5], ["S", "1g", 0.5, 0, 0.5]], "relaxed_in": "r²SCAN+rVV10", "starting_structure": "a calculated one from the Alexandria database"}, "values": {"filled_shells": {"La 5d": {"electrons_per_atom": 2.0, "centre_eV": null, "lower_mark_eV": null, "upper_mark_eV": -0.4}, "La 4f": {"electrons_per_atom": 0.2, "centre_eV": -2.34, "lower_mark_eV": -5.1, "upper_mark_eV": -0.2}, "P 3p": {"electrons_per_atom": 3.8, "centre_eV": -2.57, "lower_mark_eV": -3.5, "upper_mark_eV": -2.2}, "Te 5s": {"electrons_per_atom": 1.5, "centre_eV": -11.96, "lower_mark_eV": -12.1, "upper_mark_eV": -11.6}, "Te 5p": {"electrons_per_atom": 4.3, "centre_eV": -3.7, "lower_mark_eV": -4.6, "upper_mark_eV": -2.5}, "S 3p": {"electrons_per_atom": 4.7, "centre_eV": -4.1, "lower_mark_eV": -4.6, "upper_mark_eV": -3.1}}, "states_at_the_fermi_level_per_eV_per_atom": 0.41, "mean_states_per_eV_per_atom_in_ranges_from_the_fermi_level": {"−1.5 to 0 eV": 0.17, "−0.3 to 0 eV": 0.39, "0 to 0.3 eV": 0.38, "0 to 1.5 eV": 0.7}, "shares_at_the_fermi_level_percent": {"La 5d": 76, "La 4f": 11, "P 3p": 4, "Te 5p": 2, "S 3p": 2, "the rest": 4}, "states_at_the_fermi_level_per_eV_per_atom_of_its_element": {"La 5d": 0.62, "La 4f": 0.094, "P 3p": 0.064, "Te 5s": 0.002, "Te 5p": 0.076, "S 3p": 0.058}}, "ground_state": {"method": "r²SCAN+rVV10", "program": "our DFT code", "energy_above_hull_meV_per_atom": 35, "magnetic_order": "none"}, "notes_on_the_results": {"notes": ["Part of La 5d lies far down, among the s bands, which pull its lower mark down to −8.5 eV, and can pull its centre too, which comes out at −3.11 eV, so neither is given as a value.", "Within 1.5 eV of the Fermi level the density of states, per eV and atom and averaged over about 0.1 eV, is highest (1.27) at the upper end of that range. Unaveraged, it is under 0.002, as in a gap or a very light band, from about −1.81 to −1.21 eV."]}, "run_times": {"this_property": ["Our DFT code, r²SCAN+rVV10 single point with density of states (8 atoms, 200 k-points, 1,350-point k-mesh for the density of states): 33 s on 16 vCPUs (AMD EPYC)."]}}